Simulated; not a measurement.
{"title": "A matched pair for the selective deposition of HfO₂: HfCl₄, with Hthd as the inhibitor, on Cu(111) and on SiO₂", "precursor": "HfCl₄ [hafnium tetrachloride]", "inhibitor": "Hthd [2,2,6,6-tetramethyl-3,5-heptanedione (enol)]", "co-reactant": "H₂O [water]", "series": ["Selective deposition: HfCl₄ [hafnium tetrachloride], after each inhibitor, on two surfaces. The first is bare Cu(111), and the second is amorphous SiO₂ with 4.1 OH per nm²"], "method": "Plane-wave PAW DFT, on periodic slabs. Learned potentials quenched any glass and proposed the poses and paths, and r²SCAN+rVV10 refined the lowest, so it gives the structures, bond lengths and charges. The other functionals' energies are single points on those structures, with hybrids only where the slab has a gap. A lower pose or path may exist, and only a few sorts of first reaction were searched. On a layer those were up to three sorts at what is left of the surface, and one attack on the inhibitor.", "known_errors": "Such calculations failed our test of whether they predict a measured selectivity. A kinetic rule, which we fixed beforehand, turned their energies into a call of growth on one surface, on the other, or with no selectivity. It was right for 22 of 50 published cases (44%), where always saying “no selectivity” is right for 25. Of the 25 selective cases it got 6 and had 3 backwards, and it called 9 of the other 25 selective. Where all the functionals agreed it was right for 19 of 38. On 24 further cases it got 11, as does that same guess. This tests the slabs, the energies and that rule together, and says nothing of any one energy's accuracy. The simpler comparisons of rates that are given here weren't tested themselves, and neither they nor the methods' agreement should be read as a forecast of whether or where a film grows. Each surface is one small, ideal patch, which is taken to stay as it is. A rate is that of the most reactive site that was found, however scarce, so a face with few such sites can seem as reactive as one with many. Steps, grain boundaries, dirt, later reactions, the precursor's decomposition in the gas and the growth of nuclei are left out, so a ratio of first steps' rates isn't a film's selectivity. This method's transition states missed our check against measurements: r²SCAN+rVV10 put 18 of 19, mostly of small molecules on silicon and metals, lower against the gas than experiments do, and was off by 0.38 eV on average (76% of their mean size, or 3.7 decades in a rate at 250 °C), and rev-vdW-DF2 by 0.30 eV (59%). A second check judged r²SCAN+rVV10's mean errors by pass marks that we fixed beforehand. Its measurements are mostly of small molecules, and its desorptions mostly of weakly bound ones, near 200 K. The 55 free-energy barriers to desorption from metals were 22% off, mostly too high, which passes, but is no better than guessing one value for all (rev-vdW-DF2 was 30% off, mostly too low, and misses). Without Au and Ag r²SCAN+rVV10's error is 32%, which would miss. The 31 on bare oxides and graphite were 18% off, which passes (rev-vdW-DF2 was 29% off, and misses). The 20 prefactors of desorption were 1.5 decades off, mostly too high, which only just passes, but is no better than guessing one value for all. The 16 free-energy barriers to a first reaction on metals were 26% off, mostly too low, which misses (rev-vdW-DF2 was 26% off, mostly too low, and misses). The 14 free-energy barriers to a layer's decomposition on metals were 51% off, mostly too high, which misses, and is no better than guessing one value for all (rev-vdW-DF2 was 50% off, and misses). The worst was four times too high, in a perfect layer that left its fragments no free site, and 3 more layers gave no value. The 10 chances that a precursor reacts at a collision were 4.2 decades off, too high in 8, which misses, and is no better than guessing one value for all (rev-vdW-DF2 was 4.0 decades off, too high in 8, and misses). About half of those references are our estimates from the dose that saturates a face, whereas the calculation is for its best site. The 12 chances that H₂ or CH₄ reacts at a collision with a metal were 1.6 decades off, too high in 12, which passes (rev-vdW-DF2 was 1.0 decades off, too high in 10, and passes). The 43 full layers' densities were 27% off, which misses. On metals the outcome was right for 42 of 43 molecules that react on heating, and 18 of 27 that leave whole, which misses. Another 5 of its slowest cases hadn't ended. No rate was checked for a precursor of Mo, Ru or Hf, on a native oxide, or for any precursor on a layer. The SiO₂ slab isn't in its lowest form. The values here count from the slab as it was prepared, unless they say otherwise.", "definitions": "Energies are electronic ones, in eV, with no zero-point term. A binding energy, a top and a reaction energy count from the surface and the molecule apart, and are negative where they lie lower. A reaction's top is its highest saddle, or what stands in for one, and its products may lie higher still. Its barrier is that top above the whole molecule's bound state, as it's given. No barrier was searched between that state and the gas or a path's start, so the desorption barrier is taken as the binding's size. A reaction's values are those of the site where its path was followed, and its product may lie lower at another. A table of the fastest reaction's rates takes each method's own fastest at each temperature. But on a layer each reaction's way in from the gas was followed too, and gives the top where it's the harder step. A layer's loss counts from the intact layer, with any co-reactant apart. It's that of one of the better-held molecules, so a weaker one may go sooner, and the last ones later. A method that has no value for it is given r²SCAN+rVV10's in the fates. Those and the uptakes are a freshly dosed layer's, before any co-reactant. A star marks what is bound to the surface, and ·H a molecule or ligand that has taken up a hydrogen.", "rates": {"about": "Rates are by transition-state theory, from each named method's energies on r²SCAN+rVV10's structures, with a value for each temperature. The spread is the range of the methods' logarithms. rev-vdW-DF2 and optB88-vdW are close kin, so their agreement shows little. Gases are ideal, with their translation, rigid rotation, symmetry number and spin. Calculated vibrations are r²SCAN+rVV10's harmonic ones, of the whole molecule and of the surface's light atoms that it engages. A small imaginary one counts as real, and any under 50 cm⁻¹ is raised to that. Vibrations from the clean face are r²SCAN+rVV10's harmonic ones for the same sort of state without the inhibitor, so they leave out any entropy that crowding takes. Estimated vibrations come from a rule of ours, which turns a gas's rigid motions into soft vibrations and is fitted to calculated ones, so their prefactors are only typical ones. On 919 calculated states, most of them outside that fit, it misses the free energy's thermal part by 12% on average (about 13-fold in a rate at 280 °C), and by far more with bulky ligands, so it's shifted to match a like calculated state where there is one. Every site is taken to cover 0.2 nm², to match the calculated one, to ignore its neighbours and to trap each molecule that strikes it while it's empty. Desorption follows from that by detailed balance. “At once” marks a constant over kT/h, about 10¹³ s⁻¹, where this theory fails and no spread is given. A reaction's rate is how fast an unreacted site is converted for good, if that were its only reaction. A product can fall back until its by-product leaves, or until a further step uses it up, which is assumed to take a second. Only the time that a site spends unreacted is counted, so a rate can exceed that step's. A layer's group that leaves as a molecule counts as lost only once it's in the gas. An H atom that splits off an arriving molecule on a metal is assumed not to return. The rate includes the wait for a molecule, so it can't exceed the collisions, and methods that all reach that limit may still differ on the barrier. Tunnelling, other conformers and a weakly bound molecule's free gliding are left out, so the spread isn't the whole error. These are single steps on an ideal face, and not rates of growth.", "celsius": [150, 250, 350], "pressures_Pa": {"precursor": 10, "inhibitor": 100, "co-reactant": 100}}, "surfaces": {"Cu(111)": {"is": "bare Cu(111)", "work_function_eV": {"r²SCAN+rVV10": 4.93}}, "SiO₂": {"is": "amorphous SiO₂ with 4.1 OH per nm²", "note": "This is one patch of 1.5 nm² of one glass, whose sites differ from each other and from other patches'. It has strained small rings, and hollows about 5 Å deep.", "slab's_band_edges_from_the_vacuum_eV": {"r²SCAN+rVV10": {"highest_filled": -8.15, "lowest_empty": -1.93}, "HSE06-D3(BJ)": {"highest_filled": -9.09, "lowest_empty": -1.75}}}}, "precursor_on_the_clean_surfaces": {"Cu(111)": {"cell": "0.88 nm², 64 atoms before the gas, 4×4 k-points and 510 eV", "whole_molecule": {"held_by": "4 bonds between its Hf and the face's Cu and 3 bonds between its Cl and the face's Cu", "shortest_distances_Å": {"its Hf to the face's Cu": 2.51, "its Cl to the face's Cu": 2.43}, "its_most_stretched_bond": "Hf–Cl, by 8%", "bader_charge_of_the_bound_molecule_e": -0.3, "binding_energy_eV": {"r²SCAN+rVV10": -1.24, "rev-vdW-DF2": -0.72, "optB88-vdW": -0.78, "spread": "0.52 eV (42%)"}, "vibrations": "calculated", "desorption": {"log10_prefactor_per_second_at_250_C": 16.5, "log10_rate_constant_per_second": {"r²SCAN+rVV10": [3.0, 5.6, 7.4], "rev-vdW-DF2": [9.2, 10.6, 11.6], "optB88-vdW": [8.5, 10.1, 11.1], "spread": [6.2, 5.0, 4.2]}}}, "fastest_reaction_by_r²SCAN+rVV10_at_250_C": {"equation": "HfCl₄ → HfCl₃* + Cl*", "doubts": ["Some of these results are doubtful; see the notes after them."], "sort": "scission of its Hf–Cl bond", "lengths_at_its_top_Å": {"Hf–Cl, parting": 2.95}, "bader_charge_of_the_gas's_atoms_at_its_end_e": -0.21, "barrier_eV": {"r²SCAN+rVV10": 0.13, "rev-vdW-DF2": 0.08, "optB88-vdW": 0.08, "spread": "0.05 eV (38%)"}, "top_eV": {"r²SCAN+rVV10": -1.11, "rev-vdW-DF2": -0.64, "optB88-vdW": -0.7, "spread": "0.47 eV (42%)"}, "reaction_energy_eV": {"r²SCAN+rVV10": -1.19, "rev-vdW-DF2": -0.71, "optB88-vdW": -0.77, "spread": "0.48 eV (40%)"}, "vibrations": "calculated", "log10_prefactor_per_second_at_250_C": 12.8, "notes_on_the_results": {"doubts": ["By r²SCAN+rVV10 at 250 °C its product mostly falls back, so its rate rests on the assumed further step, and would be higher if that is quicker, as when its parts move apart on the metal or one of them desorbs."]}}, "log10_rate_of_the_fastest_reaction_per_site_per_second": {"r²SCAN+rVV10": [0.0, -1.4, -3.1], "rev-vdW-DF2": [-4.6, -6.1, -7.0], "optB88-vdW": [-3.9, -5.5, -6.5], "spread": [4.6, 4.7, 3.9]}}, "SiO₂": {"cell": "1.45 nm², 101 atoms before the gas, 1×1 k-points and 540 eV", "whole_molecule": {"held_by": "2 bonds between its Hf and the face's O and 2 hydrogen bonds between its Cl and the face's H", "shortest_distances_Å": {"its Hf to the face's O": 2.32, "its Cl to the face's H": 2.36}, "its_most_stretched_bond": "Hf–Cl, by 6%", "bader_charge_of_the_bound_molecule_e": -0.04, "binding_energy_eV": {"r²SCAN+rVV10": -1.32, "rev-vdW-DF2": -1.03, "optB88-vdW": -1.28, "HSE06-D3(BJ)": -1.36, "ωB97M-V": -1.44, "spread": "0.41 eV (31%)"}, "vibrations": "calculated", "desorption": {"log10_prefactor_per_second_at_250_C": 17.4, "log10_rate_constant_per_second": {"r²SCAN+rVV10": [3.0, 5.7, 7.6], "rev-vdW-DF2": [6.4, 8.5, 9.9], "optB88-vdW": [3.5, 6.2, 8.0], "HSE06-D3(BJ)": [2.5, 5.4, 7.3], "ωB97M-V": [1.6, 4.6, 6.7], "spread": [4.8, 3.9, 3.2]}}}, "fastest_reaction_by_r²SCAN+rVV10_at_250_C": {"equation": "O–H* + HfCl₄ → O–HfCl₃* + HCl", "sort": "exchange of its Cl with the face's O–H", "lengths_at_its_top_Å": {"O–H, parting": 1.39, "H–Cl, forming": 1.43, "Hf–O, forming": 2.1}, "barrier_eV": {"r²SCAN+rVV10": 0.59, "rev-vdW-DF2": 0.57, "optB88-vdW": 0.59, "HSE06-D3(BJ)": 0.63, "ωB97M-V": 0.72, "spread": "0.15 eV (25%)"}, "top_eV": {"r²SCAN+rVV10": -0.73, "rev-vdW-DF2": -0.47, "optB88-vdW": -0.69, "HSE06-D3(BJ)": -0.73, "ωB97M-V": -0.72, "spread": "0.26 eV (36%)"}, "reaction_energy_with_the_by_product_in_the_gas_eV": {"r²SCAN+rVV10": -0.56, "rev-vdW-DF2": -0.43, "optB88-vdW": -0.59, "HSE06-D3(BJ)": -0.66, "ωB97M-V": -0.67, "spread": "0.24 eV (43%)"}, "desorption_barrier_of_the_by_product_eV": {"r²SCAN+rVV10": 0.5, "rev-vdW-DF2": 0.4, "optB88-vdW": 0.49, "HSE06-D3(BJ)": 0.43, "ωB97M-V": 0.49, "spread": "0.10 eV (20%)"}, "vibrations": "calculated", "log10_prefactor_per_second_at_250_C": 12.5}, "log10_rate_of_the_fastest_reaction_per_site_per_second": {"r²SCAN+rVV10": [4.2, 4.1, 4.0], "rev-vdW-DF2": [4.1, 3.7, 3.1], "optB88-vdW": [4.2, 4.1, 4.0], "HSE06-D3(BJ)": [4.2, 4.1, 4.0], "ωB97M-V": [4.1, 4.1, 4.0], "spread": [0.1, 0.4, 0.9]}}}, "inhibitor_on_the_clean_surfaces": {"Cu(111)": {"cell": "1.48 nm², 108 atoms before the gas, 3×3 k-points and 540 eV", "whole_molecule": {"held_by": "no bond or hydrogen bond, going by distances", "shortest_distances_Å": {"its O to the face's Cu": 2.36}, "bader_charge_of_the_bound_molecule_e": -0.08, "binding_energy_eV": {"r²SCAN+rVV10": -1.01, "rev-vdW-DF2": -0.69, "optB88-vdW": -0.93, "spread": "0.32 eV (32%)"}, "vibrations": "calculated", "desorption": {"log10_prefactor_per_second_at_250_C": 17.1, "log10_rate_constant_per_second": {"r²SCAN+rVV10": [5.8, 8.0, 9.5], "rev-vdW-DF2": [9.6, 11.1, 12.0], "optB88-vdW": [6.7, 8.7, 10.1], "spread": [3.8, 3.1, 2.5]}}}, "fastest_reaction_by_r²SCAN+rVV10_at_250_C": {"equation": "Hthd → thd* + H*, by O–H scission", "doubts": ["Some of these results are doubtful; see the notes after them."], "sort": "scission of its O–H bond", "lengths_at_its_top_Å": {"O–H, parting": 1.37}, "bader_charge_of_the_gas's_atoms_at_its_end_e": -1.08, "barrier_eV": {"r²SCAN+rVV10": 1.04, "rev-vdW-DF2": 1.14, "optB88-vdW": 1.18, "spread": "0.14 eV (13%)"}, "top_eV": {"r²SCAN+rVV10": 0.03, "rev-vdW-DF2": 0.45, "optB88-vdW": 0.24, "spread": "0.42 eV"}, "reaction_energy_eV": {"r²SCAN+rVV10": -1.32, "rev-vdW-DF2": -0.55, "optB88-vdW": -0.76, "spread": "0.77 eV (58%)"}, "vibrations": "calculated", "log10_prefactor_per_second_at_250_C": 13.2, "notes_on_the_results": {"doubts": ["By r²SCAN+rVV10 at 250 °C its H could return within a second, so its rate holds only if that H is carried off."]}}, "log10_rate_of_the_fastest_reaction_per_site_per_second": {"r²SCAN+rVV10": [2.1, 1.9, 1.8], "rev-vdW-DF2": [-2.8, -2.1, -1.6], "optB88-vdW": [-0.4, -0.1, 0.1], "spread": [4.9, 4.0, 3.4]}, "other_reactions": [{"equation": "Hthd → C₁₁H₁₉O₂* + H*, by C–H scission", "r²SCAN+rVV10": {"top_eV": 0.36, "reaction_energy_eV": -0.39}}]}, "SiO₂": {"cell": "1.45 nm², 101 atoms before the gas, 1×1 k-points and 540 eV", "whole_molecule": {"held_by": "1 hydrogen bond between its O and the face's H", "shortest_distances_Å": {"its O to the face's H": 1.71}, "bader_charge_of_the_bound_molecule_e": 0.04, "binding_energy_eV": {"r²SCAN+rVV10": -1.26, "rev-vdW-DF2": -1.15, "optB88-vdW": -1.53, "HSE06-D3(BJ)": -1.34, "ωB97M-V": -1.33, "spread": "0.38 eV (30%)"}, "vibrations": "calculated", "desorption": {"log10_prefactor_per_second_at_250_C": 18.5, "log10_rate_constant_per_second": {"r²SCAN+rVV10": [4.9, 7.5, 9.3], "rev-vdW-DF2": [6.2, 8.6, 10.2], "optB88-vdW": [1.7, 5.0, 7.1], "HSE06-D3(BJ)": [3.9, 6.7, 8.6], "ωB97M-V": [4.2, 6.9, 8.8], "spread": [4.5, 3.6, 3.1]}}}, "fastest_reaction_by_r²SCAN+rVV10_at_250_C": {"equation": "OH* + Hthd → thd* + H₂O", "sort": "condensation of its O–H with the face's O–H group", "lengths_at_its_top_Å": {"O–H, parting": 1.55, "Si–O, parting": 2.01, "H–O, forming": 1.0, "Si–O, forming": 1.68}, "barrier_eV": {"r²SCAN+rVV10": 1.2, "rev-vdW-DF2": 1.21, "optB88-vdW": 1.22, "HSE06-D3(BJ)": 1.32, "ωB97M-V": 1.28, "spread": "0.12 eV (10%)"}, "top_eV": {"r²SCAN+rVV10": -0.06, "rev-vdW-DF2": 0.06, "optB88-vdW": -0.31, "HSE06-D3(BJ)": -0.03, "ωB97M-V": -0.05, "spread": "0.37 eV"}, "reaction_energy_with_the_by_product_in_the_gas_eV": {"r²SCAN+rVV10": -0.17, "rev-vdW-DF2": -0.11, "optB88-vdW": -0.48, "HSE06-D3(BJ)": -0.32, "ωB97M-V": -0.36, "spread": "0.37 eV (218%)"}, "the_same_with_the_product_settled_to_a_lower_form_which_the_rates_do_not_use_eV": {"r²SCAN+rVV10": -0.32, "rev-vdW-DF2": -0.19, "optB88-vdW": -0.5, "HSE06-D3(BJ)": -0.35, "ωB97M-V": -0.47, "spread": "0.31 eV (97%)"}, "desorption_barrier_of_the_by_product_eV": {"r²SCAN+rVV10": 0.44, "rev-vdW-DF2": 0.34, "optB88-vdW": 0.41, "HSE06-D3(BJ)": 0.35, "ωB97M-V": 0.4, "spread": "0.10 eV (23%)"}, "vibrations": "calculated", "log10_prefactor_per_second_at_250_C": 12.0}, "log10_rate_of_the_fastest_reaction_per_site_per_second": {"r²SCAN+rVV10": [-2.2, -1.6, -1.6], "rev-vdW-DF2": [-3.1, -2.8, -2.5], "optB88-vdW": [-2.2, 0.3, 0.4], "HSE06-D3(BJ)": [-3.4, -2.0, -1.9], "ωB97M-V": [-2.9, -1.8, -1.7], "spread": [1.2, 3.1, 2.9]}, "other_reactions": [{"equation": "Hthd → thd* + H*, by O–H scission, opening one of the face's Si–O bonds", "doubts": ["Some of these results are doubtful; see the notes after them."], "r²SCAN+rVV10": {"top_eV": 0.12, "reaction_energy_eV": -0.61}, "notes_on_the_results": {"doubts": ["At 250 °C its product mostly falls back.", "Its reaction energy is that of a lower form of the product, to which no way was calculated."]}}]}}, "inhibitor_layers": {"Cu(111)": {"form": "a layer of C₁₁H₁₉O₂ from Hthd, held by O–Cu bonds (Hthd → C₁₁H₁₉O₂* + ½ H₂)", "molecules_in_the_cell": 2, "molecules_per_nm2": 1.3, "height_Å": 5.8, "bonds_to_the_face": {"O–Cu": {"for_each_molecule": 4.0, "mean_Å": 2.15}}, "share_of_the_face_hidden_from_above": 0.73, "widest_opening_from_above_Å": 2.8, "widest_opening_with_one_missing_Å": 7.9, "energy_of_adding_the_first_eV": {"r²SCAN+rVV10": -1.0, "rev-vdW-DF2": -0.41, "optB88-vdW": -0.68, "spread": "0.59 eV (59%)"}, "loss_by_H₂O": {"equation": "C₁₁H₁₉O₂* + H₂O → Hthd + OH*", "doubts": ["Some of these results are doubtful; see the notes after them."], "top_eV": {"r²SCAN+rVV10": -0.28, "rev-vdW-DF2": -0.34, "optB88-vdW": -0.38, "spread": "0.10 eV (36%)"}, "note": "In r²SCAN+rVV10 its top is crossed far faster than this, and the rate is set by the escape of what leaves.", "reaction_energy_with_the_by_product_adsorbed_eV": {"r²SCAN+rVV10": -0.29, "rev-vdW-DF2": -0.37, "optB88-vdW": -0.41, "spread": "0.12 eV (41%)"}, "reaction_energy_with_the_by_product_in_the_gas_eV": {"r²SCAN+rVV10": 0.67, "rev-vdW-DF2": 0.37, "optB88-vdW": 0.68, "spread": "0.31 eV (46%)"}, "vibrations": "calculated", "log10_rate_per_molecule_per_second": {"r²SCAN+rVV10": [-1.3, 0.2, 1.2], "rev-vdW-DF2": [2.3, 3.1, 3.6], "optB88-vdW": [-1.4, 0.1, 1.1], "spread": [3.7, 3.0, 2.5]}, "notes_on_the_results": {"doubts": ["This is of H₂O's binding. The face has rearranged under the bound molecule, in that 3 of its Cu–O bonds parted. The binding includes that, and no barrier to it was searched for."]}}}, "SiO₂": {"form": "a layer of C₁₁H₁₉O₂ from Hthd, held by O–Si bonds, in place of some of the face's OH (Hthd + OH* → C₁₁H₁₉O₂* + H₂O)", "doubts": ["Some of these results are doubtful; see the notes after them."], "molecules_in_the_cell": 2, "molecules_per_nm2": 1.4, "height_Å": 4.9, "bonds_to_the_face": {"O–Si": {"for_each_molecule": 1.5, "mean_Å": 1.77}}, "hydrogen_bonds": {"the face's O–H to its O": {"for_each_molecule": 0.5, "mean_Å": 1.92}}, "share_of_the_face_hidden_from_above": 0.73, "widest_opening_from_above_Å": 3.4, "widest_opening_with_one_missing_Å": 6.9, "face's_protons_left_in_the_cell": {"O–H": 4}, "energy_of_adding_the_first_eV": {"r²SCAN+rVV10": -0.32, "rev-vdW-DF2": -0.19, "optB88-vdW": -0.5, "HSE06-D3(BJ)": -0.35, "ωB97M-V": -0.46, "spread": "0.31 eV (97%)"}, "loss_by_heat": {"equation": "C₁₁H₁₉O₂* + H* → Hthd", "doubts": ["Some of these results are doubtful; see the notes after them."], "top_eV": {"r²SCAN+rVV10": 2.49, "rev-vdW-DF2": 2.2, "optB88-vdW": 2.26, "HSE06-D3(BJ)": 2.56, "ωB97M-V": 2.46, "spread": "0.36 eV (14%)"}, "note": "In r²SCAN+rVV10 its top is crossed far faster than this, and the rate is set by the escape of what leaves.", "reaction_energy_with_the_by_product_adsorbed_eV": {"r²SCAN+rVV10": 2.35, "rev-vdW-DF2": 2.04, "optB88-vdW": 2.09, "HSE06-D3(BJ)": 2.39, "ωB97M-V": 2.34, "spread": "0.35 eV (15%)"}, "reaction_energy_with_the_by_product_in_the_gas_eV": {"r²SCAN+rVV10": 3.46, "rev-vdW-DF2": 3.07, "optB88-vdW": 3.61, "HSE06-D3(BJ)": 3.58, "ωB97M-V": 3.58, "spread": "0.54 eV (16%)"}, "vibrations": "calculated", "log10_rate_per_molecule_per_second": {"r²SCAN+rVV10": [-21.0, -13.5, -8.4], "rev-vdW-DF2": [-16.4, -9.7, -5.3], "optB88-vdW": [-22.9, -14.9, -9.6], "HSE06-D3(BJ)": [-22.5, -14.6, -9.4], "ωB97M-V": [-22.5, -14.6, -9.4], "spread": [6.5, 5.2, 4.3]}, "notes_on_the_results": {"doubts": ["The layer is crowded, in that its weakest molecule gains up to 0.5 eV less than a lone one in r²SCAN+rVV10. Any one molecule's loss can relieve that, so a fast loss may only thin the layer."]}}, "loss_by_H₂O": {"equation": "C₁₁H₁₉O₂* + H₂O → Hthd + OH*", "doubts": ["Some of these results are doubtful; see the notes after them."], "top_eV": {"r²SCAN+rVV10": 0.72, "rev-vdW-DF2": 0.76, "optB88-vdW": 0.75, "HSE06-D3(BJ)": 0.88, "ωB97M-V": 0.92, "spread": "0.20 eV (28%)"}, "reaction_energy_with_the_by_product_in_the_gas_eV": {"r²SCAN+rVV10": 0.34, "rev-vdW-DF2": 0.3, "optB88-vdW": 0.72, "HSE06-D3(BJ)": 0.48, "ωB97M-V": 0.57, "spread": "0.42 eV (124%)"}, "vibrations": "calculated", "log10_rate_per_molecule_per_second": {"r²SCAN+rVV10": [-7.2, -5.5, -4.4], "rev-vdW-DF2": [-7.6, -5.9, -4.7], "optB88-vdW": [-7.4, -5.8, -4.6], "HSE06-D3(BJ)": [-8.9, -7.0, -5.6], "ωB97M-V": [-9.5, -7.4, -6.0], "spread": [2.3, 1.9, 1.6]}, "notes_on_the_results": {"doubts": ["The layer is crowded, in that its weakest molecule gains up to 0.5 eV less than a lone one in r²SCAN+rVV10. Any one molecule's loss can relieve that, so a fast loss may only thin the layer."]}}, "notes_on_the_results": {"doubts": ["At 200 °C, with the inhibitor at 100 Pa and what it gives off at 0.1 Pa, this layer's free energy is up to 0.2 eV a cell above that of a layer of 1 molecule, by r²SCAN+rVV10 and a lone molecule's thermal terms. So it would fill only with more of the inhibitor, or less of that gas."]}}}, "precursor_on_a_full_layer": {"Cu(111)": {"cell": "1.48 nm², with 172 atoms in the slab and its layer, 2×2 k-points and a cutoff of 540 eV", "doubts": ["Some of these results are doubtful; see the notes after them."], "not_searched": ["No further reaction was searched, since in the learned potential the precursor reacts freely with the face itself."], "whole_molecule": {"held_by": "no bond or hydrogen bond, going by distances", "shortest_distances_Å": {"its Cl to the face's Cu": 3.51}, "height_of_its_Hf_above_the_undisturbed_layer's_highest_heavy_atom_Å": 0.4, "bader_charge_of_the_bound_molecule_e": -0.03, "binding_energy_eV": {"r²SCAN+rVV10": -0.55, "rev-vdW-DF2": -0.48, "optB88-vdW": -0.75, "spread": "0.27 eV (49%)"}, "vibrations": "estimated", "desorption": {"log10_prefactor_per_second_at_250_C": 16.5, "log10_rate_constant_per_second": {"r²SCAN+rVV10": [11.3, 12.3, 13.0], "rev-vdW-DF2": [12.0, 12.9, "at once"], "optB88-vdW": [8.8, 10.3, 11.3], "spread": [3.2, 2.6, null]}}}, "fastest_reaction_by_r²SCAN+rVV10_at_250_C": {"equation": "HfCl₄ → HfCl₃* + Cl*", "doubts": ["Some of these results are doubtful; see the notes after them."], "sort": "scission of its Hf–Cl bond", "lengths_at_its_top_Å": {"Hf–Cl, parting": 3.12}, "barrier_eV": "Its top lies below the bound state that is given.", "top_eV": {"r²SCAN+rVV10": -2.61, "rev-vdW-DF2": -2.22, "optB88-vdW": -2.37, "spread": "0.39 eV (15%)"}, "vibrations": "from the clean face and estimated", "notes_on_the_results": {"doubts": ["Its saddle wasn't followed down to the reactants and the products.", "The search moved inhibitors by up to 2.2 Å across the face, and the energies include that. No barrier to those moves was calculated, so the layer may block more than this shows.", "Other bonds changed too, or an inhibitor was pushed up, and the energies include that."]}}, "log10_rate_of_the_fastest_reaction_per_site_per_second": {"r²SCAN+rVV10": [4.2, 4.1, 4.1], "rev-vdW-DF2": [4.2, 4.1, 4.1], "optB88-vdW": [4.2, 4.1, 4.1], "spread": [0.0, 0.0, 0.0]}, "notes_on_the_results": {"doubts": ["The search moved inhibitors by up to 1.8 Å across the face, and the energies include that. No barrier to those moves was calculated, so the layer may block more than this shows."]}}, "SiO₂": {"note": "These take the layer as given, though r²SCAN+rVV10 doesn't show it to stay at 150 °C.", "cell": "1.45 nm², with 161 atoms in the slab and its layer, 1×1 k-points and a cutoff of 540 eV", "whole_molecule": {"held_by": "bonding of its Hf to an inhibitor's O and hydrogen bonding of its Cl to the face's H", "shortest_distances_Å": {"its Cl to the face's H": 2.21, "its Hf to an inhibitor's O": 2.08}, "height_of_its_Hf_above_the_undisturbed_layer's_highest_heavy_atom_Å": -1.0, "bader_charge_of_the_bound_molecule_e": -0.1, "binding_energy_eV": {"r²SCAN+rVV10": -1.02, "rev-vdW-DF2": -0.82, "optB88-vdW": -1.1, "HSE06-D3(BJ)": -1.08, "ωB97M-V": -1.13, "spread": "0.31 eV (30%)"}, "vibrations": "estimated", "desorption": {"log10_prefactor_per_second_at_250_C": 18.2, "log10_rate_constant_per_second": {"r²SCAN+rVV10": [6.1, 8.4, 10.0], "rev-vdW-DF2": [8.5, 10.4, 11.6], "optB88-vdW": [5.2, 7.7, 9.4], "HSE06-D3(BJ)": [5.5, 7.9, 9.6], "ωB97M-V": [4.9, 7.4, 9.2], "spread": [3.6, 3.0, 2.4]}}}, "fastest_reaction_by_r²SCAN+rVV10_at_250_C": {"equation": "O–H* + HfCl₄ → O–HfCl₃* + HCl", "doubts": ["Some of these results are doubtful; see the notes after them."], "sort": "exchange of its Cl with the face's O–H", "lengths_at_its_top_Å": {"O–H, parting": 1.0, "H–Cl, forming": 2.49, "Hf–O, forming": 2.07}, "barrier_eV": {"r²SCAN+rVV10": 0.62, "rev-vdW-DF2": 0.64, "optB88-vdW": 0.65, "HSE06-D3(BJ)": 0.64, "ωB97M-V": 0.55, "spread": "0.10 eV (16%)"}, "top_eV": {"r²SCAN+rVV10": -0.41, "rev-vdW-DF2": -0.18, "optB88-vdW": -0.45, "HSE06-D3(BJ)": -0.44, "ωB97M-V": -0.57, "spread": "0.39 eV (95%)"}, "reaction_energy_with_the_by_product_in_the_gas_eV": {"r²SCAN+rVV10": -0.73, "rev-vdW-DF2": -0.55, "optB88-vdW": -0.77, "HSE06-D3(BJ)": -0.78, "ωB97M-V": -0.87, "spread": "0.32 eV (44%)"}, "desorption_barrier_of_the_by_product_eV": "The products lie under 0.1 eV higher apart than where the path ended, which may be a strained state.", "vibrations": "calculated and from the clean face and estimated", "log10_prefactor_per_second_at_250_C": 13.1, "notes_on_the_results": {"doubts": ["Its saddle wasn't followed down to the reactants and the products.", "The search met a form of the layer that lies 0.32 eV below the one that it was given, and its energies count from that."]}}, "log10_rate_of_the_fastest_reaction_per_site_per_second": {"r²SCAN+rVV10": [3.2, 2.4, 1.9], "rev-vdW-DF2": [0.6, 0.3, 0.0], "optB88-vdW": [3.6, 2.8, 2.2], "HSE06-D3(BJ)": [3.5, 2.7, 2.1], "ωB97M-V": [4.1, 3.8, 3.1], "spread": [3.5, 3.5, 3.1]}, "other_reactions": [{"equation": "[C₁₁H₁₉O₂]* + HfCl₄ → Cl* + [C₁₁H₁₉O₂]HfCl₃, where the inhibitor's group is in square brackets", "doubts": ["Some of these results are doubtful; see the notes after them."], "r²SCAN+rVV10": {"top_eV": 1.29, "reaction_energy_with_the_by_product_in_the_gas_eV": -0.21}, "notes_on_the_results": {"doubts": ["Its saddle wasn't followed down to the reactants and the products.", "The surface without what leaves was built afresh from the undisturbed layer, which gave a lower form than the search's own. No path to that form was searched.", "The search met a form of the layer that lies 0.32 eV below the one that it was given, and its energies count from that."]}}], "notes_on_the_results": {"doubts": ["The search met a form of the layer that lies 0.32 eV below the one that it was given, and its energies count from that."]}}}, "precursor_on_a_layer_with_one_molecule_missing": {"Cu(111)": {"cell": "1.48 nm², with 140 atoms in the slab and its layer, 2×2 k-points and a cutoff of 540 eV", "not_searched": ["No further reaction was searched, since in the learned potential the precursor reacts freely with the face itself."], "whole_molecule": {"held_by": "bonding of its Hf to the face's Cu and bonding of its Cl to the face's Cu", "shortest_distances_Å": {"its Hf to the face's Cu": 2.58, "its Cl to the face's Cu": 2.44}, "height_of_its_Hf_above_the_undisturbed_layer's_highest_heavy_atom_Å": -2.8, "bader_charge_of_the_bound_molecule_e": -0.34, "binding_energy_eV": {"r²SCAN+rVV10": -1.51, "rev-vdW-DF2": -1.04, "optB88-vdW": -1.18, "spread": "0.47 eV (31%)"}, "vibrations": "estimated", "desorption": {"log10_prefactor_per_second_at_250_C": 16.8, "log10_rate_constant_per_second": {"r²SCAN+rVV10": [-0.4, 2.9, 5.1], "rev-vdW-DF2": [5.2, 7.4, 8.9], "optB88-vdW": [3.5, 6.1, 7.8], "spread": [5.6, 4.5, 3.8]}}}, "fastest_reaction_by_r²SCAN+rVV10_at_250_C": {"equation": "HfCl₄ → HfCl₃* + Cl*", "doubts": ["Some of these results are doubtful; see the notes after them."], "sort": "scission of its Hf–Cl bond", "lengths_at_its_top_Å": {"Hf–Cl, parting": 3.17}, "barrier_eV": {"r²SCAN+rVV10": 0.13, "rev-vdW-DF2": 0.13, "optB88-vdW": 0.15, "spread": "0.02 eV (15%)"}, "top_eV": {"r²SCAN+rVV10": -1.38, "rev-vdW-DF2": -0.91, "optB88-vdW": -1.03, "spread": "0.47 eV (34%)"}, "reaction_energy_eV": {"r²SCAN+rVV10": -1.49, "rev-vdW-DF2": -0.98, "optB88-vdW": -1.11, "spread": "0.51 eV (34%)"}, "vibrations": "from the clean face and estimated", "log10_prefactor_per_second_at_250_C": 13.1, "notes_on_the_results": {"doubts": ["By r²SCAN+rVV10 at 250 °C its product mostly falls back, so its rate rests on the assumed further step, and would be higher if that is quicker, as when its parts move apart on the metal or one of them desorbs."]}}, "log10_rate_of_the_fastest_reaction_per_site_per_second": {"r²SCAN+rVV10": [0.0, 0.2, -0.8], "rev-vdW-DF2": [-1.4, -3.4, -4.8], "optB88-vdW": [-0.5, -2.2, -3.7], "spread": [1.4, 3.6, 4.0]}}, "SiO₂": {"note": "These take the layer as given, though r²SCAN+rVV10 doesn't show it to stay at 150 °C.", "cell": "1.45 nm², with 131 atoms in the slab and its layer, 1×1 k-points and a cutoff of 540 eV", "not_searched": ["The products of an attack at the O that anchors the inhibitor, with a ligand going to the face's Si didn't keep their bonds as DFT relaxed them."], "whole_molecule": {"held_by": "bonding of its Hf to the face's O and hydrogen bonding of its Cl to the face's H", "shortest_distances_Å": {"its Cl to the face's H": 2.27, "its Hf to the face's O": 2.26}, "height_of_its_Hf_above_the_undisturbed_layer's_highest_heavy_atom_Å": -2.3, "bader_charge_of_the_bound_molecule_e": -0.07, "binding_energy_eV": {"r²SCAN+rVV10": -1.45, "rev-vdW-DF2": -1.19, "optB88-vdW": -1.48, "HSE06-D3(BJ)": -1.55, "ωB97M-V": -1.57, "spread": "0.38 eV (26%)"}, "vibrations": "estimated", "desorption": {"log10_prefactor_per_second_at_250_C": 17.7, "log10_rate_constant_per_second": {"r²SCAN+rVV10": [0.3, 3.6, 5.9], "rev-vdW-DF2": [3.4, 6.1, 8.0], "optB88-vdW": [0.0, 3.4, 5.7], "HSE06-D3(BJ)": [-0.9, 2.7, 5.1], "ωB97M-V": [-1.1, 2.5, 4.9], "spread": [4.5, 3.6, 3.1]}}}, "fastest_reaction_by_r²SCAN+rVV10_at_250_C": {"equation": "O–H* + HfCl₄ → O–HfCl₃* + HCl", "sort": "exchange of its Cl with the face's O–H", "lengths_at_its_top_Å": {"O–H, parting": 1.43, "H–Cl, forming": 1.4, "Hf–O, forming": 2.04}, "barrier_eV": {"r²SCAN+rVV10": 0.48, "rev-vdW-DF2": 0.42, "optB88-vdW": 0.44, "HSE06-D3(BJ)": 0.52, "ωB97M-V": 0.59, "spread": "0.17 eV (35%)"}, "top_eV": {"r²SCAN+rVV10": -0.97, "rev-vdW-DF2": -0.78, "optB88-vdW": -1.04, "HSE06-D3(BJ)": -1.03, "ωB97M-V": -0.98, "spread": "0.26 eV (27%)"}, "reaction_energy_with_the_by_product_in_the_gas_eV": {"r²SCAN+rVV10": -0.65, "rev-vdW-DF2": -0.53, "optB88-vdW": -0.73, "HSE06-D3(BJ)": -0.78, "ωB97M-V": -0.77, "spread": "0.25 eV (38%)"}, "desorption_barrier_of_the_by_product_eV": {"r²SCAN+rVV10": 0.38, "rev-vdW-DF2": 0.34, "optB88-vdW": 0.43, "HSE06-D3(BJ)": 0.36, "ωB97M-V": 0.35, "spread": "0.09 eV (24%)"}, "vibrations": "calculated and from the clean face and estimated", "log10_prefactor_per_second_at_250_C": 13.1}, "log10_rate_of_the_fastest_reaction_per_site_per_second": {"r²SCAN+rVV10": [4.2, 4.1, 4.1], "rev-vdW-DF2": [4.2, 4.1, 4.1], "optB88-vdW": [4.2, 4.1, 4.1], "HSE06-D3(BJ)": [4.2, 4.1, 4.1], "ωB97M-V": [4.2, 4.1, 4.1], "spread": [0.0, 0.0, 0.0]}}}, "comparison": {"about": "These are calculated steps on ideal slabs, and no forecast of whether or where a film grows, even where the methods agree. A rule that we built on such steps called 22 of 50 published cases of selective deposition rightly (44%), where always saying “no selectivity” gets 25. What follows comes from the same states as the rates above. The precursor's uptake is how often an empty site gains it for at least a second. Where the bound molecule stays that long, every collision is assumed to count, less any that a calculated saddle before that state turns back. Otherwise it's the collisions times the chance of its likeliest reaction that leaves its central atom there. It has a range where a product can fall back or carry that atom off, or where the whole molecule, if it ignored its neighbours, would fill most sites but leaves within a second, as the further step that uses that state up takes a second or no time. Where r²SCAN+rVV10 has a by-product leave within that second, its calculated exit is the further step, and gives no range. By our own criterion the inhibitor stays where a lone molecule takes the layer's form within 100 s at 100 Pa, and then can't return to the gas within a second. A form that loses an H to a metal, or an acidic one to a bare metallic nitride's N or a metal's adsorbed O (whose hop to the metal is assumed), stays instead unless it's over 0.2 eV uphill in free energy, with that H adsorbed or gone as H₂ at 0.1 Pa, and always where we lack the H's energy. The layer is then taken to be complete, unless heat removes one of its molecules, or takes one over the top of a scission on a metal (other than a β hydrogen's), within a second, which may only thin it, and the precursor then has no rate. Nor has it where a form that wouldn't last crosses such a top, or loses one of two fragments other than H, sooner than it returns to the gas. Otherwise, where no form stays the surface is taken to be clean, though a few molecules may still break there, and where only another form does, whose layer wasn't calculated, the precursor has no rate. A layer is full by our own cut-off on what a further molecule gains, and a missing molecule's site is as it was before the inhibitor came. Further bonds, cross-links and reactions of a molecule's leftover ligands are left out, and only a few sorts of loss were searched. A form that has given off a by-product is assumed not to return, though on a hydroxylated oxide it might, by taking a neighbouring OH's proton.", "the_inhibitor's_fate": {"Cu(111)": {"note": "These leave out its decomposition, which has no calculated rate.", "r²SCAN+rVV10": ["stays unless it decomposes", "stays unless it decomposes", "stays unless it decomposes"], "rev-vdW-DF2": ["reacts too slowly to stay", "doesn't stay", "doesn't stay"], "optB88-vdW": ["stays unless it decomposes", "stays unless it decomposes", "stays unless it decomposes"]}, "SiO₂": {"r²SCAN+rVV10": ["reacts too slowly to stay", "stays but may not fill its layer", "stays but may not fill its layer"], "rev-vdW-DF2": ["reacts too slowly to stay", "reacts too slowly to stay", "reacts too slowly to stay"], "optB88-vdW": ["reacts too slowly to stay", "stays", "stays"], "HSE06-D3(BJ)": ["reacts too slowly to stay", "stays", "stays but may not fill its layer"], "ωB97M-V": ["reacts too slowly to stay", "stays", "stays"]}}, "log10_of_the_precursor's_uptake_on_Cu(111)_over_that_on_SiO₂": {"without the inhibitor": {"r²SCAN+rVV10": ["-3.0 to 0.0", "-5.5 to 0.0", "-7.1 to 0.0"], "rev-vdW-DF2": ["-8.7 to 0.1", "-9.8 to 0.4", "-10.1 to 0.9"], "optB88-vdW": ["-8.1 to 0.0", "-9.6 to 0.0", "-10.5 to 0.0"], "spread": [5.7, 4.3, 3.4]}}, "at_250_C": {"the inhibitor": "By r²SCAN+rVV10, on Cu(111) the inhibitor stays unless it decomposes, and on SiO₂ it stays but may not fill its layer. On Cu(111) the layer's form lasts only if the H that it loses is carried off. On Cu(111) H₂O removes a better-held molecule of the layer in about 10^0 s (C₁₁H₁₉O₂* + H₂O → Hthd + OH*, +0.7 eV). What that leaves can differ from the calculated gap. On Cu(111) no rate is given for the layer's loss by heat. On SiO₂ the full layer's free energy is up to 0.3 eV a cell above that of 1 of its 2 molecules, with its by-product at 0.1 Pa, so it may not fill. By rev-vdW-DF2, on Cu(111) it doesn't stay. By rev-vdW-DF2, on SiO₂ it reacts too slowly to stay.", "without the inhibitor": "By r²SCAN+rVV10, on Cu(111) the precursor is taken up by reacting (HfCl₄ → HfCl₃* + Cl*), at about 10^-1 s⁻¹, or at about 10^4 s⁻¹ if that product, which can fall back, is used up at once. On SiO₂ the precursor is taken up by reacting (O–H* + HfCl₄ → O–HfCl₃* + HCl), at about 10^4 s⁻¹. Its calculated uptake is left undecided between the two by all 3 methods."}}}